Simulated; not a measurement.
{"series": "The ions of WH₅₋ₙFₙ, in the gas", "what_changes": "the number of H ligands that F replaces, n", "about": "These values are gathered from the members' own records, and the series may have further members that aren't given here. A pair of members is compared in the methods that have both. The methods disagree on it if two put it in opposite orders, each by more than any stated margin, and it's otherwise too close to tell if one is within that margin. Signs are counted likewise. A percentage is null where the mean size is within the margin. Agreement between methods doesn't show that they're right.", "quantities": [{"quantity": "the vertical ionisation energy, in eV", "methods_and_checks": ["Single points in PySCF, in a triple-zeta basis with diffuse functions (quadruple zeta for CCSD(T)), on ωB97X-D3(BJ) structures, with a shared spin–orbit shift and, unless the value is vertical, zero-point energy. A member may never have been made. The check that follows covers only the members that are marked as within it. On 24 measured vertical ionisation energies of transition metals' compounds (d⁰ and d¹⁰ halides and oxides, metallocenes and two carbonyls), ωB97M-V is off by a mean of 0.22 eV (2.3%), which passes the limit of 5% that was set beforehand, as do its trends."], "members": [{"member": "WH5", "ωB97M-V": 8.73, "PBE0-D3(BJ)": 8.76, "r²SCAN-D4": 8.79, "B2GP-PLYP-D3(BJ)": 8.72, "CCSD(T)": 8.72}, {"member": "WH2F3", "ωB97M-V": 9.05, "PBE0-D3(BJ)": 8.97, "r²SCAN-D4": 8.73, "B2GP-PLYP-D3(BJ)": 8.89, "CCSD(T)": 8.9}, {"member": "WHF4", "ωB97M-V": 9.69, "PBE0-D3(BJ)": 9.56, "r²SCAN-D4": 9.25, "B2GP-PLYP-D3(BJ)": 9.46, "CCSD(T)": 9.52}, {"member": "WF5", "ωB97M-V": 9.73, "PBE0-D3(BJ)": 9.57, "r²SCAN-D4": 9.14, "B2GP-PLYP-D3(BJ)": 9.43, "CCSD(T)": 9.54}], "agreement": {"margin": 0.05, "all methods": {"on_each_member's_sign": {"agree": 4, "disagree": 0}, "on_each_pair's_order": {"agree": 4, "disagree": 1, "too_close_to_tell": 1}}, "PBE0-D3(BJ) against ωB97M-V": {"on_each_member's_sign": {"agree": 4, "disagree": 0}, "on_each_pair's_order": {"agree": 5, "disagree": 0, "too_close_to_tell": 1}, "mean_difference": -0.085, "mean_absolute_difference_as_percent_of_the_mean_size": 1.1, "mean_absolute_difference_in_changes_between_members_as_percent_of_their_mean_size": 17.0}, "r²SCAN-D4 against ωB97M-V": {"on_each_member's_sign": {"agree": 4, "disagree": 0}, "on_each_pair's_order": {"agree": 4, "disagree": 1, "too_close_to_tell": 1}, "mean_difference": -0.323, "mean_absolute_difference_as_percent_of_the_mean_size": 3.8, "mean_absolute_difference_in_changes_between_members_as_percent_of_their_mean_size": 56.9}, "B2GP-PLYP-D3(BJ) against ωB97M-V": {"on_each_member's_sign": {"agree": 4, "disagree": 0}, "on_each_pair's_order": {"agree": 5, "disagree": 0, "too_close_to_tell": 1}, "mean_difference": -0.175, "mean_absolute_difference_as_percent_of_the_mean_size": 1.9, "mean_absolute_difference_in_changes_between_members_as_percent_of_their_mean_size": 25.8}, "CCSD(T) against ωB97M-V": {"on_each_member's_sign": {"agree": 4, "disagree": 0}, "on_each_pair's_order": {"agree": 5, "disagree": 0, "too_close_to_tell": 1}, "mean_difference": -0.13, "mean_absolute_difference_as_percent_of_the_mean_size": 1.4, "mean_absolute_difference_in_changes_between_members_as_percent_of_their_mean_size": 15.4}}}, {"quantity": "the adiabatic ionisation energy, in eV", "methods_and_checks": ["Single points in PySCF, in a triple-zeta basis with diffuse functions (quadruple zeta for CCSD(T)), on ωB97X-D3(BJ) structures, with a shared spin–orbit shift and, unless the value is vertical, zero-point energy. A member may never have been made. Each ion has the lowest form that any start reached. Other isomers weren't searched for, and may lie lower. The check that follows covers only the members that are marked as within it. On 23 measured adiabatic ionisation energies of transition metals' compounds (small oxides, carbonyls, Cp compounds and three monofluorides), ωB97M-V is off by a mean of 0.22 eV (2.9%), which passes the limit of 5% that was set beforehand, as do its trends."], "members": [{"member": "WH5", "note": "WH5⁺ has 1 new H–H contact at a bonding distance (0.83 Å). So this value isn't comparable with an intact ion's.", "ωB97M-V": 8.51, "PBE0-D3(BJ)": 8.49, "r²SCAN-D4": 8.57, "B2GP-PLYP-D3(BJ)": 8.53, "CCSD(T)": 8.54}, {"member": "WH2F3", "ωB97M-V": 8.68, "PBE0-D3(BJ)": 8.58, "r²SCAN-D4": 8.4, "B2GP-PLYP-D3(BJ)": 8.55, "CCSD(T)": 8.6}, {"member": "WHF4", "ωB97M-V": 9.05, "PBE0-D3(BJ)": 8.88, "r²SCAN-D4": 8.67, "B2GP-PLYP-D3(BJ)": 8.9, "CCSD(T)": 8.98}, {"member": "WF5", "ωB97M-V": 9.18, "PBE0-D3(BJ)": 9.01, "r²SCAN-D4": 8.7, "B2GP-PLYP-D3(BJ)": 8.99, "CCSD(T)": 9.11}], "agreement": {"margin": 0.05, "all methods": {"on_each_member's_sign": {"agree": 4, "disagree": 0}, "on_each_pair's_order": {"agree": 4, "disagree": 1, "too_close_to_tell": 1}}, "PBE0-D3(BJ) against ωB97M-V": {"on_each_member's_sign": {"agree": 4, "disagree": 0}, "on_each_pair's_order": {"agree": 6, "disagree": 0}, "mean_difference": -0.115, "mean_absolute_difference_as_percent_of_the_mean_size": 1.3, "mean_absolute_difference_in_changes_between_members_as_percent_of_their_mean_size": 21.8}, "r²SCAN-D4 against ωB97M-V": {"on_each_member's_sign": {"agree": 4, "disagree": 0}, "on_each_pair's_order": {"agree": 4, "disagree": 1, "too_close_to_tell": 1}, "mean_difference": -0.27, "mean_absolute_difference_as_percent_of_the_mean_size": 3.4, "mean_absolute_difference_in_changes_between_members_as_percent_of_their_mean_size": 72.3}, "B2GP-PLYP-D3(BJ) against ωB97M-V": {"on_each_member's_sign": {"agree": 4, "disagree": 0}, "on_each_pair's_order": {"agree": 5, "disagree": 0, "too_close_to_tell": 1}, "mean_difference": -0.112, "mean_absolute_difference_as_percent_of_the_mean_size": 1.4, "mean_absolute_difference_in_changes_between_members_as_percent_of_their_mean_size": 27.3}, "CCSD(T) against ωB97M-V": {"on_each_member's_sign": {"agree": 4, "disagree": 0}, "on_each_pair's_order": {"agree": 6, "disagree": 0}, "mean_difference": -0.0475, "mean_absolute_difference_as_percent_of_the_mean_size": 0.7, "mean_absolute_difference_in_changes_between_members_as_percent_of_their_mean_size": 13.9}}}, {"quantity": "the adiabatic electron affinity, in eV", "methods_and_checks": ["Single points in PySCF, in a triple-zeta basis with diffuse functions (quadruple zeta for CCSD(T)), on ωB97X-D3(BJ) structures, with a shared spin–orbit shift and, unless the value is vertical, zero-point energy. A member may never have been made. Each ion has the lowest form that any start reached. Other isomers weren't searched for, and may lie lower. The check that follows covers only the members that are marked as within it. On 36 measured adiabatic electron affinities of transition metals' compounds (mostly oxides and carbonyls, with only two halides), ωB97M-V is off by a mean of 0.20 eV (9.8%), which passes the limit of 12% that was set beforehand, as do its trends."], "members": [{"member": "WH5", "ωB97M-V": 1.49, "PBE0-D3(BJ)": 1.33, "r²SCAN-D4": 1.3, "B2GP-PLYP-D3(BJ)": 1.3, "CCSD(T)": 1.41}, {"member": "WH2F3", "note": "The triplet of WH2F3⁻ lies too close to its singlet to be sure of its spin. In ωB97M-V, WH2F3⁻ is a mixture of spins (⟨S²⟩ is 0.32, against 0.00 for a pure singlet), and no energy is corrected for that.", "ωB97M-V": 2.23, "PBE0-D3(BJ)": 2.05, "r²SCAN-D4": 2.05, "B2GP-PLYP-D3(BJ)": 2.12, "CCSD(T)": 2.27}, {"member": "WHF4", "ωB97M-V": 2.37, "PBE0-D3(BJ)": 2.24, "r²SCAN-D4": 2.09, "B2GP-PLYP-D3(BJ)": 2.29, "CCSD(T)": 2.4}, {"member": "WF5", "ωB97M-V": 2.35, "PBE0-D3(BJ)": 2.24, "r²SCAN-D4": 2.13, "B2GP-PLYP-D3(BJ)": 2.27, "CCSD(T)": 2.39}], "agreement": {"margin": 0.05, "all methods": {"on_each_member's_sign": {"agree": 4, "disagree": 0}, "on_each_pair's_order": {"agree": 4, "disagree": 0, "too_close_to_tell": 2}}, "PBE0-D3(BJ) against ωB97M-V": {"on_each_member's_sign": {"agree": 4, "disagree": 0}, "on_each_pair's_order": {"agree": 5, "disagree": 0, "too_close_to_tell": 1}, "mean_difference": -0.145, "mean_absolute_difference_as_percent_of_the_mean_size": 6.9, "mean_absolute_difference_in_changes_between_members_as_percent_of_their_mean_size": 8.7}, "r²SCAN-D4 against ωB97M-V": {"on_each_member's_sign": {"agree": 4, "disagree": 0}, "on_each_pair's_order": {"agree": 4, "disagree": 0, "too_close_to_tell": 2}, "mean_difference": -0.218, "mean_absolute_difference_as_percent_of_the_mean_size": 10.3, "mean_absolute_difference_in_changes_between_members_as_percent_of_their_mean_size": 12.0}, "B2GP-PLYP-D3(BJ) against ωB97M-V": {"on_each_member's_sign": {"agree": 4, "disagree": 0}, "on_each_pair's_order": {"agree": 5, "disagree": 0, "too_close_to_tell": 1}, "mean_difference": -0.115, "mean_absolute_difference_as_percent_of_the_mean_size": 5.5, "mean_absolute_difference_in_changes_between_members_as_percent_of_their_mean_size": 13.0}, "CCSD(T) against ωB97M-V": {"on_each_member's_sign": {"agree": 4, "disagree": 0}, "on_each_pair's_order": {"agree": 5, "disagree": 0, "too_close_to_tell": 1}, "mean_difference": 0.0075, "mean_absolute_difference_as_percent_of_the_mean_size": 2.3, "mean_absolute_difference_in_changes_between_members_as_percent_of_their_mean_size": 13.4}}}, {"quantity": "the peak of the total cross section for ionisation by electrons, in Å²", "methods_and_checks": ["The binary-encounter-Bethe (BEB) model, on PySCF's Hartree–Fock orbitals with its threshold moved to DFT's ionisation energy, or on G₀W₀'s levels from ωB97X-D3(BJ). Both have core potentials beyond Ne. On 1 measured peak cross section of a transition metal's compound, BEB on Hartree–Fock's levels is off by 0.30 Å² (2.0%), but that is too few to judge."], "members": [{"member": "WH5", "BEB on Hartree–Fock's levels": 7.6, "BEB on G₀W₀'s levels": 8.45}, {"member": "WH2F3", "BEB on Hartree–Fock's levels": 7.52, "BEB on G₀W₀'s levels": 9.0}, {"member": "WHF4", "BEB on Hartree–Fock's levels": 7.69, "BEB on G₀W₀'s levels": 9.4}, {"member": "WF5", "BEB on Hartree–Fock's levels": 8.0, "BEB on G₀W₀'s levels": 9.99}], "agreement": {"BEB on G₀W₀'s levels against BEB on Hartree–Fock's levels": {"on_each_member's_sign": {"agree": 4, "disagree": 0}, "on_each_pair's_order": {"agree": 5, "disagree": 1}, "mean_difference": 1.51, "mean_absolute_difference_as_percent_of_the_mean_size": 19.6, "mean_absolute_difference_in_changes_between_members_as_percent_of_their_mean_size": 238.6}}}, {"quantity": "the mean static electronic polarisability, in Å³", "methods_and_checks": ["ωB97M-V without its VV10 term, in PySCF, with all electrons in x2c-TZVPPall and diffuse functions. The polarisability is the electronic part alone, from the dipole in small static fields. The check that follows covers only the members that are marked as within it. On 16 measured polarisabilities (of hydrides, halides, three metallocenes and OsO4), ωB97M-V is off by a mean of 0.31 Å³ (3.6%), which passes the limit of 6% that was set beforehand, as do its trends."], "members": [{"member": "WH5", "ωB97M-V": 7.27}, {"member": "WH2F3", "ωB97M-V": 6.43}, {"member": "WHF4", "ωB97M-V": 6.3}, {"member": "WF5", "ωB97M-V": 6.2}]}]}